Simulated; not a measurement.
{"formula": "Sr3AgAl3Ge2", "space_group": "P-62m", "property": "Bader charges", "method": {"name": "r²SCAN, with Bader's analysis of the density", "program": "our DFT code", "known_error": "In our tests on over 100 crystals, our DFT code's and VASP's mean charges of an element differed by 0.01 e in the median, and by about 0.3 e at most, in perchlorates, where our DFT code's match a calculation with all the electrons."}, "notes": ["A Bader charge is not an oxidation state: in a salt it's usually smaller, and in an alloy it also counts how the atoms share the space.", "Our own script averages the atoms' charges, and gives any maximum of the density on a bond between two like atoms of a non-metal or metalloid to those atoms.", "Electrons between the atoms, as in an electride, count as an atom's unless the density has a maximum there."], "values": {"mean_charges_e": {"Sr": 1.3, "Ag": -1.4, "Al": 0.31, "Ge": -1.73}, "mean_basin_volumes_Å3": {"Sr": 18.9, "Ag": 29.1, "Al": 20.3, "Ge": 33.7}}, "structure": {"cell": {"a": 7.293, "c": 4.644}, "sites": [["Sr", "3f", 0.4264, 0, 0], ["Ag", "1a", 0, 0, 0], ["Al", "3g", 0.7673, 0, 0.5], ["Ge", "2d", "1/3", "2/3", 0.5]], "relaxed_in": "r²SCAN", "starting_structure": "a calculated one from the Alexandria database"}, "ground_state": {"method": "r²SCAN", "program": "our DFT code", "energy_above_hull_meV_per_atom": 69, "magnetic_order": "none"}, "run_times": {"this_property": ["Our DFT code, r²SCAN single point with Bader charges (9 atoms, 539 k-points): 23 s on 4 vCPUs (AMD EPYC)."]}}